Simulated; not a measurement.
{"formula": "NiCu", "space_group": "P6_3/mmc", "property": "electric field gradients and quadrupole couplings", "method": {"name": "r²SCAN", "program": "our DFT code", "known_error": "In our tests on 74 crystals, none a known magnet or with a U, 83 quadrupole couplings lay typically 10% from the measured ones, but small ones can be far off, and in four salts with nearly degenerate d orbitals Fe's Mössbauer splittings were mostly 1.6 to 3 times too large."}, "notes": ["The gradients are for atoms at rest. Vzz is the tensor's principal value of largest size. A coupling is the size of eQVzz/h, for the isotope's tabulated quadrupole moment Q (Stone, IAEA, INDC(NDS)-0833, 2021).", "The gradient at Ni is less sure than the known error says. In our repeats of gradients over 0.3 × 10²¹ V/m² that passed our other checks, our DFT code's and VASP's sizes differed by over a quarter at 17 of 48 sites of Ni and 12 of 44 of Ir, against 4% of all others.", "The gradients are those of the magnetic state, whose order, uneven filling of the orbitals or slight distortion can give a site a gradient or an asymmetry that the structure's symmetry forbids. Where it makes a site's atoms differ, the largest is given. An NQR line leaves out the hyperfine field of that order, which would split it."], "caution": "Some of these results are doubtful; see the notes after them.", "structure": {"cell": {"a": 2.478, "c": 8.193}, "sites": [["Ni", "2c", "1/3", "2/3", 0.25], ["Cu", "2a", 0, 0, 0]], "relaxed_in": "r²SCAN", "starting_structure": "a calculated one from the Alexandria database"}, "values": {"sites": {"Ni": {"Vzz_1e21_V_per_m2": -4.83, "asymmetry": 0.0, "isotope": "61Ni", "quadrupole_coupling_size_MHz": 18.9, "highest_NQR_line_MHz": 9.45}, "Cu": {"Vzz_1e21_V_per_m2": -0.62, "asymmetry": 0.0, "Vzz_axis": "along c", "isotope": "63Cu", "quadrupole_coupling_size_MHz": 3.28, "highest_NQR_line_MHz": 1.64}}}, "ground_state": {"method": "r²SCAN", "program": "our DFT code", "energy_above_hull_meV_per_atom": 49, "magnetic_order": "antiferromagnetic", "kind_of_order_is_decided_in_this_method": false}, "notes_on_the_results": {"notes": ["By Löwdin's projections, Cu's d orbitals hold 9.78 electrons, and dxy + dx²−y² − (dxz + dyz)/2 − dz² is +0.02, with z along the axis of Vzz. These counts move charge from anions to cations, so they compare only between sites with like neighbours, and to about 0.03 electron. A positive imbalance makes Vzz more positive, but uneven p orbitals, which aren't counted, often outweigh it.", "At Ni, a coarser mesh of k-points may change the gradient by up to a quarter, or by 0.04 × 10²¹ V/m² where it is small.", "The remaining notes are on the crystal's structure and ground state.", "Another structure of this formula, one from the Materials Project in space group R-3m, lies 10 meV per atom below the crystal.", "The magnetic order is undecided, since the lowest states are too close to rank with confidence. DFT often gives a metal weak moments that the real one lacks, so this one's may not be real."]}, "run_times": {"this_property": ["Our DFT code, r²SCAN single point with electric field gradients, 2 runs (4 atoms, spin-polarised): 35 s (10,890 k-points) and 1.9 min (28,350 k-points) on 16 vCPUs (AMD EPYC).", "Our DFT code, r²SCAN single point (4 atoms, 5,832 k-points, spin-polarised): 86 s on 4 vCPUs (AMD EPYC).", "Together these used 45 vCPU-minutes."]}}